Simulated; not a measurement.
{"formula": "FeNiPdPt", "space_group": "I-4m2", "property": "magnetocrystalline anisotropy and orbital moments", "method": {"name": "r²SCAN with spin–orbit coupling, in the projected form, by second variation, summed by tetrahedra", "program": "dft", "known_error": "On 20 ferromagnetic metals in our tests, given their measured structures and orders, it had the measured easy direction for 16 and the anisotropy constant within a factor of two for 10, but another order can reverse its sign. r²SCAN has no unique form for spins that can tilt. On 60 random magnets with small cells, in the DFT code but with smearing, older PAW data and coarser k-meshes, the spin–orbit part in its multicollinear form, which we trust less, differed from the projected form's by a median of 21%, and had the other sign for 6. In the projected form, second variation came within 10% of self-consistent runs for 56 of the 58 of those that had both."}, "notes": ["The anisotropy field is 2K/M, the magnetic hardness is √(K/μ₀M²), and the bound on the energy product is for a coercivity as large as that field.", "With so heavy an element, second variation can be a third off a self-consistent result.", "The anisotropy is for 0 K, and includes the dipolar energy. We haven't tested the orbital moments against measurements.", "The remaining notes are on the crystal's structure and ground state.", "r²SCAN puts the magnetic metals Cr, Fe and Co too low in energy beside many of their compounds, so one that has been made can seem unstable, most of all where that element is among its competing phases.", "r²SCAN can give a metal moments that are too large, or that the real one lacks, and can choose the wrong order."], "values": {"anisotropy_constant_MJ_per_m3": 1.88, "anisotropy_energy_meV_per_magnetic_atom": 0.31, "easy_axis": "c", "direction_is_clear_of_the_k_point_error": true, "anisotropy_field_T": 4.4, "magnetic_hardness_parameter": 1.44, "bound_on_the_energy_product_kJ_per_m3": 226, "spin_magnetisation_T": 1.07, "orbital_moments_μB": {"spins along c": {"Fe": 0.077, "Ni": 0.06, "Pd": 0.003, "Pt": 0.127}, "spins along a": {"Fe": 0.079, "Ni": 0.053, "Pd": 0.017, "Pt": 0.113}}}, "structure": {"cell": {"a": 3.858, "c": 7.201}, "sites": [["Fe", "2a", 0, 0, 0], ["Ni", "2b", 0, 0, 0.5], ["Pd", "2c", 0, 0.5, 0.25], ["Pt", "2d", 0, 0.5, 0.75]], "relaxed_in": "r²SCAN", "starting_structure": "a calculated one from the Alexandria database"}, "ground_state": {"method": "r²SCAN", "program": "dft", "energy_above_hull_meV_per_atom": 37, "magnetic_order": "ferromagnetic"}, "notes_on_the_results": {"notes": ["Spin–orbit coupling is added to the collinear state by second variation. In r²SCAN the spin moments within atomic spheres are Fe 3.41, Ni 0.89, Pd 0.37, Pt 0.44 μB. The magnetic atoms are taken to be those of Fe and Ni.", "The easy axis is c. Spins at right angles to it, along a, cost 0.314 meV per magnetic atom more, so K = 1.88 MJ/m³, to within about 0.09 from the k-points and how they are summed.", "In meV per magnetic atom, the energy along a less that along c is made of +0.335 from spin–orbit coupling in second variation with smearing, −0.012 from removing the smearing and −0.008 from the dipolar fields between the atoms (without a sample's shape). Half the change in each element's spin–orbit energy is Fe −0.148, Ni +0.190, Pd −0.098, Pt +0.394. That splits what two elements cause together equally between them, and would add up to the first part if second order were exact.", "Orbital moments are means over a site's atoms, projected on orthogonalised (Löwdin) atomic orbitals, in second variation, and positive where parallel to the atom's spin.", "The dipolar part is summed over the spin density of the run without spin–orbit coupling. It leaves out each atom's field on itself, taking an atom to be all the points that lie nearest to it.", "In its projected form, r²SCAN sees the spin density only along the direction that is being tested, so a tilt of the spins away from that direction has no exchange field.", "By the DFT code's own check, the state without spin–orbit coupling may be unstable. No lower one was sought, and it could have another anisotropy.", "The finest k-mesh has 23,328 points. The directions' energies are summed on it by tetrahedra, which have no smearing but converge more slowly with the k-mesh. The density, the spin and orbital moments and the elements' shares have a Gaussian smearing of 0.1 eV. The PAW data and the cutoff, of 627 eV, are the defaults of the DFT code."]}, "run_times": {"this_property": ["r²SCAN single point (4 atoms, 864 k-points, spin-polarised): 17 s on 4 vCPUs (Intel Xeon).", "NumPy and SciPy, dipolar sum over the spin density: 1 s on 4 vCPUs (Intel Xeon).", "r²SCAN single point with force-theorem magnetic anisotropy, continued from the converged state, 2 runs (4 atoms, 864 k-points, spin-polarised): 2.0 min (6,912-point k-mesh for the non-self-consistent bands) and 4.5 min (23,328-point k-mesh for the non-self-consistent bands) on 4 vCPUs (Intel Xeon).", "Together these used 27 vCPU-minutes."]}}